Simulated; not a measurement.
{"formula": "InSn2Bi", "space_group": "I4/mmm", "property": "band gap", "method": {"name": "HSE06, without phonons or spin–orbit coupling", "program": "dft", "known_error": "In our tests HSE06 closed several narrow gaps, of up to 0.3 eV, and an optical one of 0.75 eV. A zero can also be false where the real crystal has a lower symmetry."}, "caution": "The crystal's structure or ground state is in some doubt; see the notes after the results.", "structure": {"cell": {"a": 6.174, "c": 6.148}, "sites": [["In", "2a", 0, 0, 0], ["Sn", "4c", 0, 0.5, 0], ["Bi", "2b", 0, 0, 0.5]], "relaxed_in": "r²SCAN+rVV10", "starting_structure": "a calculated one from the Alexandria database"}, "values": {"band_gap_eV": 0.0, "band_gap_with_spin_orbit_eV": null}, "ground_state": {"method": "r²SCAN+rVV10", "program": "dft", "energy_above_hull_meV_per_atom": 107, "band_gap_eV": 0.0, "band_gap_with_spin_orbit_eV": 0.0, "magnetic_order": "none"}, "notes_on_the_results": {"notes": ["HSE06 with spin–orbit coupling wasn't run, since so plain a metal would have no gap with it either.", "The remaining notes are on the crystal's structure and ground state.", "The crystal's relaxation began in space group Cm with 4 atoms in the primitive cell, and ended within 0.03 Å of the higher symmetry of space group I4/mmm.", "Started from a learned potential's guess instead, DFT relaxes the crystal into another form, with space group Cm and 28.47 Å³ per atom, which is 31 meV per atom lower, and which the energy above the hull doesn't count."]}, "run_times": {"this_property": ["HSE06 single point with band energies (4 atoms, 108 k-points, bands at 11 k-points): 19 s on 16 vCPUs (AMD EPYC)."]}}